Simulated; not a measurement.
{"formula": "C26H6F4N4S4", "space_group": "P-1", "property": "spin–orbit splittings at the band edges", "method": {"name": "r²SCAN with spin–orbit coupling", "program": "dft", "known_error": "In our tests on 11 semiconductors with no atom heavier than tellurium, r²SCAN's split-off energies were typically 5% under the measured ones (in Carrier and Wei, arXiv:cond-mat/0403409), while its gaps are usually too narrow, and its spin splittings have had only one test against measurement (Sakano et al., arXiv:1205.3005)."}, "notes": ["The bands, and so the gap, were made self-consistent with spin–orbit coupling, with no atom moved.", "The crystal has an inversion, which with time reversal keeps every level twofold, so no band's spins are split.", "Coordinates of k are in the reciprocal axes of the conventional cell."], "caution": "The crystal's structure or ground state is in some doubt; see the notes after the results.", "structure": {"cell": {"a": 7.628, "b": 7.768, "c": 9.337, "alpha": 99.32, "beta": 100.78, "gamma": 94.98}, "sites": [["C", "2i", 0.0256, 0.0551, 0.3708], ["C", "2i", 0.0358, 0.8348, 0.526], ["C", "2i", 0.0656, 0.8832, 0.3907], ["C", "2i", 0.1317, 0.7718, 0.2858], ["C", "2i", 0.1609, 0.8157, 0.1501], ["C", "2i", 0.1843, 0.6052, 0.3044], ["C", "2i", 0.2605, 0.4064, 0.9074], ["C", "2i", 0.2826, 0.2418, 0.9391], ["C", "2i", 0.3486, 0.1395, 0.8267], ["C", "2i", 0.3747, 0.2277, 0.7116], ["C", "2i", 0.4387, 0.1265, 0.5964], ["C", "2i", 0.4645, 0.9556, 0.6307], ["C", "2i", 0.4738, 0.1699, 0.4637], ["H", "2i", 0.2145, 0.5141, 0.9733], ["H", "2i", 0.2513, 0.199, 0.0369], ["H", "2i", 0.4513, 0.2976, 0.4361], ["N", "2i", 0.1906, 0.8384, 0.0369], ["N", "2i", 0.237, 0.4703, 0.3094], ["S", "2i", 0.3193, 0.4384, 0.7437], ["S", "2i", 0.4049, 0.9266, 0.7979], ["F", "2i", 0.0481, 0.1085, 0.2473], ["F", "2i", 0.0695, 0.6769, 0.5519]], "relaxed_in": "r²SCAN+rVV10", "starting_structure": "a measured one from the Crystallography Open Database"}, "values": {"r²SCAN_gap_without_the_coupling_eV": 0.41, "r²SCAN_gap_with_the_coupling_eV": 0.41, "valence_top_at": "zone-boundary point k = (0.5, 0, −0.5)", "conduction_bottom_at": "zone-boundary point k = (0.5, 0, 0)", "valence_spin_splitting_meV": 0, "valence_spin_splitting_coefficient_α_eV_Å": 0, "conduction_spin_splitting_meV": 0, "conduction_spin_splitting_coefficient_α_eV_Å": 0}, "ground_state": {"method": "r²SCAN+rVV10", "program": "dft", "energy_above_hull_meV_per_atom": 400, "magnetic_order": "none"}, "notes_on_the_results": {"notes": ["Without the coupling, neither edge is a threefold level that lies clear of the other bands, so no split-off energy is given.", "The remaining notes are on the crystal's structure and ground state.", "Its volume ends 6% smaller than in the measured structure from which it began. The calculation leaves out thermal and zero-point expansion.", "In r²SCAN+rVV10, a gap as narrow as this crystal's is often half the real one, or less."]}, "run_times": {"this_property": ["r²SCAN single point, 2 runs (44 atoms): 6 s (18 k-points) and 14 s (75 k-points) on 16 vCPUs (AMD EPYC).", "r²SCAN single point with band energies, 3 runs (44 atoms, 48 k-points): from 15 s (bands at 15 k-points) to 27 s (bands at 181 k-points) on 16 vCPUs (AMD EPYC), summing to 58 s.", "r²SCAN+SOC single point with band energies (44 atoms, 32 k-points, with a search for the band edges over many further k-points): 25 s on 16 vCPUs (AMD EPYC).", "Together these used 27 vCPU-minutes."]}}